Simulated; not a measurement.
{"formula": "Ca3SbAs", "space_group": "Pmmn", "property": "electronic permittivity and Born charges", "method": {"name": "HSE06 perturbation theory, with the ions held, on the structure from r²SCAN+rVV10", "program": "dft", "known_error": "In our tests of HSE06 on 19 crystals without moments, the electronic permittivity was typically 2% from the measured one, and at worst 35% too low."}, "notes": ["The indices and the reflectance, at normal incidence, hold well below the gap and above the vibrations, and the polarisability is by Clausius and Mossotti's relation. A single permittivity is a mean over directions, and the single index and the reflectance follow from the mean electronic permittivity. The principal indices are listed lowest first, and the birefringence is their spread.", "Tensors have x along a and y in the plane of a and b, and a Born tensor is that of the atom at its site's listed position, with a row for each direction of the field. An element's sites are numbered in the structure's order.", "The structure's stability wasn't tested in HSE06.", "The values leave out spin–orbit coupling.", "The remaining notes are on the crystal's structure and ground state.", "Without spin–orbit coupling, a narrow gap in r²SCAN+rVV10 of a compound of Sb, Te, Hg or Tl can be too wide as well as too narrow."], "caution": "Some of these results are doubtful; see the notes after them.", "structure": {"origin_choice": 2, "cell": {"a": 4.525, "b": 7.194, "c": 9.097}, "sites": [["Ca", "2a", 0.25, 0.25, 0.0707], ["Ca", "4e", 0.25, 0.0124, 0.6632], ["Sb", "2b", 0.25, 0.75, 0.1505], ["As", "2a", 0.25, 0.25, 0.3941]], "relaxed_in": "r²SCAN+rVV10", "starting_structure": "a calculated one from the Alexandria database"}, "values": {"electronic_permittivity": 8.2, "refractive_index": 2.86, "principal_refractive_indices": [2.815, 2.866, 2.908], "birefringence": 0.093, "reflectance_below_the_gap": 0.233, "electronic_polarisability_Å3_per_formula_unit": 25.0, "electronic_permittivity_tensor": [[7.93, 0, 0], [0, 8.22, 0], [0, 0, 8.46]], "born_charges_e": [{"site": "Ca1", "mean": 1.84, "tensor": [[1.41, 0, 0], [0, 2.26, 0], [0, 0, 1.85]]}, {"site": "Ca2", "mean": 2.22, "tensor": [[2.43, 0, 0], [0, 1.98, 0.28], [0, 0.17, 2.25]]}, {"site": "Sb", "mean": -3.04, "tensor": [[-3.33, 0, 0], [0, -2.96, 0], [0, 0, -2.84]]}, {"site": "As", "mean": -3.23, "tensor": [[-2.94, 0, 0], [0, -3.25, 0], [0, 0, -3.51]]}]}, "ground_state": {"method": "r²SCAN+rVV10", "program": "dft", "energy_above_hull_meV_per_atom": 6, "magnetic_order": "none"}, "notes_on_the_results": {"notes": ["Where the gap without exact exchange is narrow or closed, as it is here, HSE06's electronic permittivity can be far off."]}, "run_times": {"this_property": ["HSE06 single point (10 atoms, 45 k-points): 14 s on 16 vCPUs (Intel Xeon).", "HSE06 DFPT permittivity and Born charges with their ground state (10 atoms, 45 k-points, 360-point k-mesh for the field's response in a reduced basis, 576-point k-mesh for the sum of the electric susceptibility, 12-point k-mesh for the exact exchange in that response): 59 min on 32 vCPUs (Intel Xeon).", "Together these used 32 vCPU-hours."]}}